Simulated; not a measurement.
{"formula": "Ta2Ni3Se8", "space_group": "Pbam", "property": "Bader charges", "method": {"name": "r²SCAN, with Bader's analysis of the density", "program": "our DFT code", "known_error": "In our tests on over 100 crystals, our DFT code's and VASP's mean charges of an element differed by 0.01 e in the median, and by about 0.3 e at most, in perchlorates, where our DFT code's match a calculation with all the electrons."}, "notes": ["Sites are numbered by element in the order of the structure's list, and are given only where an element's atoms differ by 0.05 e or more.", "A Bader charge is not an oxidation state: in a salt it's usually smaller, and in an alloy it also counts how the atoms share the space.", "Our own script averages the atoms' charges, and gives any maximum of the density on a bond between two like atoms of a non-metal or metalloid to those atoms.", "The values leave out spin–orbit coupling."], "structure": {"cell": {"a": 10.811, "b": 14.972, "c": 3.47}, "sites": [["Ni", "2a", 0, 0, 0], ["Ni", "4g", 0.1502, 0.2718, 0], ["Ta", "4h", 0.19, 0.8743, 0.5], ["Se", "4g", 0.0145, 0.8445, 0], ["Se", "4g", 0.2145, 0.0013, 0], ["Se", "4h", 0.075, 0.3638, 0.5], ["Se", "4h", 0.2308, 0.7081, 0.5]], "relaxed_in": "r²SCAN", "starting_structure": "a calculated one from the Materials Project"}, "values": {"mean_charges_e": {"Ni": 0.34, "Ta": 1.78, "Se": -0.57}, "charges_of_unlike_sites_e": {"Se1": -0.68, "Se2": -0.67, "Se3": -0.47, "Se4": -0.46}, "mean_basin_volumes_Å3": {"Ni": 12.3, "Ta": 13.0, "Se": 27.1}}, "ground_state": {"method": "r²SCAN", "program": "our DFT code", "energy_above_hull_meV_per_atom": 0, "magnetic_order": "none"}, "notes_on_the_results": {"notes": ["The remaining notes are on the crystal's structure and ground state.", "At its size, the gap in r²SCAN is typically 20 to 40% too narrow, by our tests, and can be under half the real one."]}, "run_times": {"this_property": ["Our DFT code, r²SCAN single point with Bader charges (26 atoms, 72 k-points): 35 s on 16 vCPUs (AMD EPYC)."]}}